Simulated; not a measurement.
{"title": "A matched pair for the selective deposition of HfO₂: HfCl₄, with FC₆H₄NH₂ as the inhibitor, on Cu(111) and on SiO₂", "precursor": "HfCl₄ [hafnium tetrachloride]", "inhibitor": "FC₆H₄NH₂ [4-fluoroaniline]", "series": ["Selective deposition: HfCl₄ [hafnium tetrachloride], after each inhibitor, on two surfaces. The first is bare Cu(111), and the second is amorphous SiO₂ with 4.1 OH per nm²"], "method": "Plane-wave PAW DFT, on periodic slabs. Learned potentials quenched any glass and proposed the poses and paths, and r²SCAN+rVV10 refined the lowest, so it gives the structures, bond lengths and charges. The other functionals' energies are single points on those structures, with hybrids only where the slab has a gap. A lower pose or path may exist, and only a few sorts of first reaction were searched. On a layer those were up to three sorts at what is left of the surface, and one attack on the inhibitor.", "known_errors": "Such calculations failed our test of whether they predict a measured selectivity. A kinetic rule, which we fixed beforehand, turned their energies into a call of growth on one surface, on the other, or with no selectivity. It was right for 22 of 50 published cases (44%), where always saying “no selectivity” is right for 25. Of the 25 selective cases it got 6 and had 3 backwards, and it called 9 of the other 25 selective. Where all the functionals agreed it was right for 19 of 38. On 24 further cases it got 11, as does that same guess. This tests the slabs, the energies and that rule together, and says nothing of any one energy's accuracy. The simpler comparisons of rates that are given here weren't tested themselves, and neither they nor the methods' agreement should be read as a forecast of whether or where a film grows. Each surface is one small, ideal patch, which is taken to stay as it is. A rate is that of the most reactive site that was found, however scarce, so a face with few such sites can seem as reactive as one with many. Steps, grain boundaries, dirt, later reactions, the precursor's decomposition in the gas and the growth of nuclei are left out, so a ratio of first steps' rates isn't a film's selectivity. This method's transition states missed our check against measurements: r²SCAN+rVV10 put 18 of 19, mostly of small molecules on silicon and metals, lower against the gas than experiments do, and was off by 0.38 eV on average (76% of their mean size, or 3.7 decades in a rate at 250 °C), and rev-vdW-DF2 by 0.30 eV (59%). A second check judged r²SCAN+rVV10's mean errors by pass marks that we fixed beforehand. Its measurements are mostly of small molecules, and its desorptions mostly of weakly bound ones, near 200 K. The 55 free-energy barriers to desorption from metals were 22% off, mostly too high, which passes, but is no better than guessing one value for all (rev-vdW-DF2 was 30% off, mostly too low, and misses). Without Au and Ag r²SCAN+rVV10's error is 32%, which would miss. The 31 on bare oxides and graphite were 18% off, which passes (rev-vdW-DF2 was 29% off, and misses). The 20 prefactors of desorption were 1.5 decades off, mostly too high, which only just passes, but is no better than guessing one value for all. The 16 free-energy barriers to a first reaction on metals were 26% off, mostly too low, which misses (rev-vdW-DF2 was 26% off, mostly too low, and misses). The 14 free-energy barriers to a layer's decomposition on metals were 51% off, mostly too high, which misses, and is no better than guessing one value for all (rev-vdW-DF2 was 50% off, and misses). The worst was four times too high, in a perfect layer that left its fragments no free site, and 3 more layers gave no value. The 10 chances that a precursor reacts at a collision were 4.2 decades off, too high in 8, which misses, and is no better than guessing one value for all (rev-vdW-DF2 was 4.0 decades off, too high in 8, and misses). About half of those references are our estimates from the dose that saturates a face, whereas the calculation is for its best site. The 12 chances that H₂ or CH₄ reacts at a collision with a metal were 1.6 decades off, too high in 12, which passes (rev-vdW-DF2 was 1.0 decades off, too high in 10, and passes). The 43 full layers' densities were 27% off, which misses. On metals the outcome was right for 42 of 43 molecules that react on heating, and 18 of 27 that leave whole, which misses. Another 5 of its slowest cases hadn't ended. No rate was checked for a precursor of Mo, Ru or Hf, on a native oxide, or for any precursor on a layer. The SiO₂ slab isn't in its lowest form. The values here count from the slab as it was prepared, unless they say otherwise.", "definitions": "Energies are electronic ones, in eV, with no zero-point term. A binding energy, a top and a reaction energy count from the surface and the molecule apart, and are negative where they lie lower. A reaction's top is its highest saddle, or what stands in for one, and its products may lie higher still. Its barrier is that top above the whole molecule's bound state, as it's given. No barrier was searched between that state and the gas or a path's start, so the desorption barrier is taken as the binding's size. A reaction's values are those of the site where its path was followed, and its product may lie lower at another. A table of the fastest reaction's rates takes each method's own fastest at each temperature. But on a layer each reaction's way in from the gas was followed too, and gives the top where it's the harder step. A star marks what is bound to the surface, and ·H a molecule or ligand that has taken up a hydrogen.", "rates": {"about": "Rates are by transition-state theory, from each named method's energies on r²SCAN+rVV10's structures, with a value for each temperature. The spread is the range of the methods' logarithms. rev-vdW-DF2 and optB88-vdW are close kin, so their agreement shows little. Gases are ideal, with their translation, rigid rotation, symmetry number and spin. Calculated vibrations are r²SCAN+rVV10's harmonic ones, of the whole molecule and of the surface's light atoms that it engages. A small imaginary one counts as real, and any under 50 cm⁻¹ is raised to that. Vibrations from the clean face are r²SCAN+rVV10's harmonic ones for the same sort of state without the inhibitor, so they leave out any entropy that crowding takes. Estimated vibrations come from a rule of ours, which turns a gas's rigid motions into soft vibrations and is fitted to calculated ones, so their prefactors are only typical ones. On 919 calculated states, most of them outside that fit, it misses the free energy's thermal part by 12% on average (about 13-fold in a rate at 280 °C), and by far more with bulky ligands, so it's shifted to match a like calculated state where there is one. Every site is taken to cover 0.2 nm², to match the calculated one, to ignore its neighbours and to trap each molecule that strikes it while it's empty. Desorption follows from that by detailed balance. “At once” marks a constant over kT/h, about 10¹³ s⁻¹, where this theory fails and no spread is given. A reaction's rate is how fast an unreacted site is converted for good, if that were its only reaction. A product can fall back until its by-product leaves, or until a further step uses it up, which is assumed to take a second. Only the time that a site spends unreacted is counted, so a rate can exceed that step's. An H atom that splits off an arriving molecule on a metal is assumed not to return. The rate includes the wait for a molecule, so it can't exceed the collisions, and methods that all reach that limit may still differ on the barrier. Tunnelling, other conformers and a weakly bound molecule's free gliding are left out, so the spread isn't the whole error. These are single steps on an ideal face, and not rates of growth.", "celsius": [150, 250, 350], "pressures_Pa": {"precursor": 10, "inhibitor": 100}}, "surfaces": {"Cu(111)": {"is": "bare Cu(111)", "work_function_eV": {"r²SCAN+rVV10": 4.93}}, "SiO₂": {"is": "amorphous SiO₂ with 4.1 OH per nm²", "note": "This is one patch of 1.5 nm² of one glass, whose sites differ from each other and from other patches'. It has strained small rings, and hollows about 5 Å deep.", "slab's_band_edges_from_the_vacuum_eV": {"r²SCAN+rVV10": {"highest_filled": -8.15, "lowest_empty": -1.93}, "HSE06-D3(BJ)": {"highest_filled": -9.09, "lowest_empty": -1.75}}}}, "precursor_on_the_clean_surfaces": {"Cu(111)": {"cell": "0.88 nm², 64 atoms before the gas, 4×4 k-points and 510 eV", "whole_molecule": {"held_by": "4 bonds between its Hf and the face's Cu and 3 bonds between its Cl and the face's Cu", "shortest_distances_Å": {"its Hf to the face's Cu": 2.51, "its Cl to the face's Cu": 2.43}, "its_most_stretched_bond": "Hf–Cl, by 8%", "bader_charge_of_the_bound_molecule_e": -0.3, "binding_energy_eV": {"rev-vdW-DF2": -0.72, "optB88-vdW": -0.78}, "vibrations": "calculated", "desorption": {"log10_prefactor_per_second_at_250_C": 16.5, "log10_rate_constant_per_second": {"r²SCAN+rVV10": [3.0, 5.6, 7.4], "rev-vdW-DF2": [9.2, 11.6], "optB88-vdW": [8.5, 10.1, 11.1]}}}, "fastest_reaction_by_r²SCAN+rVV10_at_250_C": {"equation": "HfCl₄ → HfCl₃* + Cl*", "doubts": ["Some of these results are doubtful; see the notes after them."], "sort": "scission of its Hf–Cl bond", "lengths_at_its_top_Å": {"Hf–Cl, parting": 2.95}, "bader_charge_of_the_gas's_atoms_at_its_end_e": -0.21, "reaction_energy_eV": {"optB88-vdW": -0.77}, "vibrations": "calculated", "log10_prefactor_per_second_at_250_C": 12.8, "notes_on_the_results": {"doubts": ["By r²SCAN+rVV10 at 250 °C its product mostly falls back, so its rate rests on the assumed further step, and would be higher if that is quicker, as when its parts move apart on the metal or one of them desorbs."]}}}, "SiO₂": {"cell": "1.45 nm², 101 atoms before the gas, 1×1 k-points and 540 eV", "whole_molecule": {"held_by": "2 bonds between its Hf and the face's O and 2 hydrogen bonds between its Cl and the face's H", "shortest_distances_Å": {"its Hf to the face's O": 2.32, "its Cl to the face's H": 2.36}, "its_most_stretched_bond": "Hf–Cl, by 6%", "bader_charge_of_the_bound_molecule_e": -0.04, "binding_energy_eV": {"r²SCAN+rVV10": -1.32, "rev-vdW-DF2": -1.03, "optB88-vdW": -1.28, "HSE06-D3(BJ)": -1.36, "ωB97M-V": -1.44, "spread": "0.41 eV (31%)"}, "vibrations": "calculated", "desorption": {"log10_prefactor_per_second_at_250_C": 17.4, "log10_rate_constant_per_second": {"r²SCAN+rVV10": [3.0, 5.7, 7.6], "rev-vdW-DF2": [6.4, 8.5, 9.9], "optB88-vdW": [3.5, 6.2, 8.0], "HSE06-D3(BJ)": [2.5, 5.4, 7.3], "ωB97M-V": [1.6, 4.6, 6.7], "spread": [4.8, 3.9, 3.2]}}}, "fastest_reaction_by_r²SCAN+rVV10_at_250_C": {"equation": "O–H* + HfCl₄ → O–HfCl₃* + HCl", "sort": "exchange of its Cl with the face's O–H", "lengths_at_its_top_Å": {"O–H, parting": 1.39, "H–Cl, forming": 1.43, "Hf–O, forming": 2.1}, "reaction_energy_with_the_by_product_in_the_gas_eV": {"r²SCAN+rVV10": -0.56, "rev-vdW-DF2": -0.43, "optB88-vdW": -0.59, "HSE06-D3(BJ)": -0.66, "ωB97M-V": -0.67, "spread": "0.24 eV (43%)"}, "desorption_barrier_of_the_by_product_eV": {"r²SCAN+rVV10": 0.5, "rev-vdW-DF2": 0.4, "optB88-vdW": 0.49, "HSE06-D3(BJ)": 0.43, "ωB97M-V": 0.49, "spread": "0.10 eV (20%)"}, "vibrations": "calculated", "log10_prefactor_per_second_at_250_C": 12.5}}}, "inhibitor_on_the_clean_surfaces": {"Cu(111)": {"cell": "0.88 nm², 64 atoms before the gas, 4×4 k-points and 570 eV", "whole_molecule": {"held_by": "1 bond between its N and the face's Cu", "shortest_distances_Å": {"its N to the face's Cu": 2.19}, "bader_charge_of_the_bound_molecule_e": 0.04, "binding_energy_eV": {"r²SCAN+rVV10": -1.18, "rev-vdW-DF2": -0.88, "optB88-vdW": -0.99, "spread": "0.30 eV (25%)"}, "vibrations": "calculated", "desorption": {"log10_prefactor_per_second_at_250_C": 17.4, "log10_rate_constant_per_second": {"r²SCAN+rVV10": [4.6, 7.1, 8.7], "rev-vdW-DF2": [8.2, 10.0, 11.2], "optB88-vdW": [6.9, 10.3]}}}, "fastest_reaction_by_r²SCAN+rVV10_at_250_C": {"equation": "FC₆H₄NH₂ → C₆H₅FN* + H*, by N–H scission", "doubts": ["Some of these results are doubtful; see the notes after them."], "sort": "scission of its N–H bond", "lengths_at_its_top_Å": {"N–H, parting": 1.64}, "bader_charge_of_the_gas's_atoms_at_its_end_e": -0.78, "reaction_energy_eV": {"r²SCAN+rVV10": -0.79, "rev-vdW-DF2": -0.28, "optB88-vdW": -0.32, "spread": "0.51 eV (65%)"}, "vibrations": "calculated", "log10_prefactor_per_second_at_250_C": 13.1, "notes_on_the_results": {"doubts": ["By r²SCAN+rVV10 at 250 °C its H could return within a second, so its rate holds only if that H is carried off.", "Its reaction energy is that of a lower form of the product, to which no way was calculated."]}}, "other_reactions": [{"equation": "FC₆H₄NH₂ → C₆H₅FN* + H*, by C–H scission", "r²SCAN+rVV10": {"reaction_energy_eV": -0.52}}]}, "SiO₂": {"cell": "1.45 nm², 101 atoms before the gas, 1×1 k-points and 570 eV", "whole_molecule": {"held_by": "1 hydrogen bond between its N and the face's H and 1 hydrogen bond between its H and the face's O", "shortest_distances_Å": {"its N to the face's H": 1.61, "its H to the face's O": 2.14}, "bader_charge_of_the_bound_molecule_e": 0.09, "binding_energy_eV": {"r²SCAN+rVV10": -1.14, "rev-vdW-DF2": -1.07, "optB88-vdW": -1.34, "HSE06-D3(BJ)": -1.21, "ωB97M-V": -1.15, "spread": "0.27 eV (24%)"}, "vibrations": "calculated", "desorption": {"log10_prefactor_per_second_at_250_C": 18.4, "log10_rate_constant_per_second": {"r²SCAN+rVV10": [5.8, 8.2, 9.8], "rev-vdW-DF2": [6.7, 10.4], "optB88-vdW": [3.5, 6.3, 8.2], "HSE06-D3(BJ)": [4.9, 7.5, 9.2], "ωB97M-V": [5.7, 8.1, 9.8]}}}, "fastest_reaction_by_r²SCAN+rVV10_at_250_C": {"equation": "OH* + FC₆H₄NH₂ → C₆H₅FN* + H₂O", "sort": "condensation of its N–H with the face's O–H group", "lengths_at_its_top_Å": {"N–H, parting": 1.27, "Si–O, parting": 2.12, "H–O, forming": 1.25, "Si–N, forming": 1.82}, "desorption_barrier_of_the_by_product_eV": {"r²SCAN+rVV10": 0.51, "rev-vdW-DF2": 0.47, "optB88-vdW": 0.51, "HSE06-D3(BJ)": 0.49, "ωB97M-V": 0.49, "spread": "0.04 eV (8%)"}, "vibrations": "calculated", "log10_prefactor_per_second_at_250_C": 12.7}, "other_reactions": [{"equation": "FC₆H₄NH₂ → C₆H₅FN* + H*, by N–H scission, opening one of the face's Si–O bonds", "doubts": ["Some of these results are doubtful; see the notes after them."], "r²SCAN+rVV10": {"reaction_energy_eV": -0.48}, "notes_on_the_results": {"doubts": ["At 250 °C its product mostly falls back.", "Its reaction energy is that of a lower form of the product, to which no way was calculated."]}}]}}, "inhibitor_layers": {"Cu(111)": {"form": "a layer of C₆H₅NF from FC₆H₄NH₂, held by N–Cu bonds (FC₆H₄NH₂ → C₆H₅NF* + ½ H₂)", "molecules_in_the_cell": 8, "molecules_per_nm2": 5.4, "height_Å": 6.5, "bonds_to_the_face": {"N–Cu": {"for_each_molecule": 2.0, "mean_Å": 2.04}}, "share_of_the_face_hidden_from_above": 1.0, "widest_opening_from_above_Å": 0.0, "widest_opening_with_one_missing_Å": 2.0, "energy_of_adding_the_first_eV": {"r²SCAN+rVV10": -0.48, "rev-vdW-DF2": -0.09, "optB88-vdW": -0.16, "spread": "0.39 eV (81%)"}, "notes_on_the_results": {"doubts": ["At 200 °C, with the inhibitor at 100 Pa and what it gives off at 0.1 Pa, this layer's free energy is about 1.2 eV a cell above that of the clean face, by r²SCAN+rVV10 and a lone molecule's thermal terms. So it would fill only with more of the inhibitor, or less of that gas."]}}, "SiO₂": {"form": "a layer of C₆H₅NF from FC₆H₄NH₂, held by N–Si bonds, in place of some of the face's OH (FC₆H₄NH₂ + OH* → C₆H₅NF* + H₂O)", "molecules_in_the_cell": 5, "molecules_per_nm2": 3.4, "height_Å": 4.1, "bonds_to_the_face": {"N–Si": {"for_each_molecule": 1.0, "mean_Å": 1.7}}, "hydrogen_bonds": {"the face's O–H to its N": {"for_each_molecule": 0.2, "mean_Å": 2.02}, "its N–H to the face's O": {"for_each_molecule": 0.2, "mean_Å": 2.16}}, "share_of_the_face_hidden_from_above": 0.82, "widest_opening_from_above_Å": 3.5, "widest_opening_with_one_missing_Å": 3.4, "face's_protons_left_in_the_cell": {"O–H": 1}, "energy_of_adding_the_first_eV": {"r²SCAN+rVV10": 0.01, "rev-vdW-DF2": 0.04, "optB88-vdW": -0.16, "HSE06-D3(BJ)": -0.11, "ωB97M-V": -0.1, "spread": "0.20 eV"}, "notes_on_the_results": {"doubts": ["By r²SCAN+rVV10 this form wouldn't be taken up in 100 s at 100 Pa and then stay for a second, between 100 and 300 °C, so the layer may not form.", "At 200 °C, with the inhibitor at 100 Pa and what it gives off at 0.1 Pa, this layer's free energy is about 0.5 eV a cell above that of a layer of 1 molecule, by r²SCAN+rVV10 and a lone molecule's thermal terms. So it would fill only with more of the inhibitor, or less of that gas."]}}}, "precursor_on_a_full_layer": {"Cu(111)": {"note": "These take the layer as given, though r²SCAN+rVV10 doesn't show it to stay at 350 °C.", "not_searched": ["The products of scission of its Hf–Cl bond didn't keep their bonds as DFT relaxed them."], "whole_molecule": {"held_by": "bonding of its Hf to an inhibitor's F", "shortest_distances_Å": {"its Hf to an inhibitor's F": 2.57}, "height_of_its_Hf_above_the_undisturbed_layer's_highest_heavy_atom_Å": 2.3, "bader_charge_of_the_bound_molecule_e": 0.03, "binding_energy_eV": {"r²SCAN+rVV10": -0.47, "rev-vdW-DF2": -0.37, "optB88-vdW": -0.56, "spread": "0.19 eV (40%)"}, "vibrations": "estimated", "desorption": {"log10_prefactor_per_second_at_250_C": 16.8, "log10_rate_constant_per_second": {"r²SCAN+rVV10": [12.0, 12.9, "at once"], "rev-vdW-DF2": ["at once", "at once", "at once"], "optB88-vdW": [10.9, 12.0, 12.8]}}}}, "SiO₂": "It wasn't calculated, since this layer isn't shown to stay at any of these temperatures, by any of the methods."}, "precursor_on_a_layer_with_one_molecule_missing": {"Cu(111)": {"note": "These take the layer as given, though r²SCAN+rVV10 doesn't show it to stay at 350 °C.", "whole_molecule": {"held_by": "bonding of its Hf to an inhibitor's F", "shortest_distances_Å": {"its Hf to an inhibitor's F": 2.58}, "height_of_its_Hf_above_the_undisturbed_layer's_highest_heavy_atom_Å": 2.1, "bader_charge_of_the_bound_molecule_e": 0.02, "binding_energy_eV": {"r²SCAN+rVV10": -0.48, "rev-vdW-DF2": -0.35, "optB88-vdW": -0.54, "spread": "0.19 eV (40%)"}, "vibrations": "estimated", "desorption": {"log10_prefactor_per_second_at_250_C": 16.8, "log10_rate_constant_per_second": {"r²SCAN+rVV10": [11.9, 12.8, "at once"], "rev-vdW-DF2": ["at once", "at once", "at once"], "optB88-vdW": [11.1, 12.2, 13.0]}}}, "other_reactions": [{"equation": "HfCl₄ → HfCl₃* + Cl*", "doubts": ["Some of these results are doubtful; see the notes after them."], "r²SCAN+rVV10": {"reaction_energy_eV": 0.18}, "notes_on_the_results": {"doubts": ["At 250 °C its product mostly falls back.", "The search moved inhibitors by up to 2.7 Å across the face, and the energies include that. No barrier to those moves was calculated, so the layer may block more than this shows."]}}]}, "SiO₂": "It wasn't calculated, since this layer isn't shown to stay at any of these temperatures, by any of the methods."}, "comparison": {"about": "These are calculated steps on ideal slabs, and no forecast of whether or where a film grows, even where the methods agree. A rule that we built on such steps called 22 of 50 published cases of selective deposition rightly (44%), where always saying “no selectivity” gets 25. What follows comes from the same states as the rates above. The precursor's uptake is how often an empty site gains it for at least a second. Where the bound molecule stays that long, every collision is assumed to count, less any that a calculated saddle before that state turns back. Otherwise it's the collisions times the chance of its likeliest reaction that leaves its central atom there. It has a range where a product can fall back or carry that atom off, or where the whole molecule, if it ignored its neighbours, would fill most sites but leaves within a second, as the further step that uses that state up takes a second or no time. Where r²SCAN+rVV10 has a by-product leave within that second, its calculated exit is the further step, and gives no range. By our own criterion the inhibitor stays where a lone molecule takes the layer's form within 100 s at 100 Pa, and then can't return to the gas within a second. A form that loses an H to a metal, or an acidic one to a bare metallic nitride's N or a metal's adsorbed O (whose hop to the metal is assumed), stays instead unless it's over 0.2 eV uphill in free energy, with that H adsorbed or gone as H₂ at 0.1 Pa, and always where we lack the H's energy. The layer is then taken to be complete, unless heat removes one of its molecules, or takes one over the top of a scission on a metal (other than a β hydrogen's), within a second, which may only thin it, and the precursor then has no rate. Nor has it where a form that wouldn't last crosses such a top, or loses one of two fragments other than H, sooner than it returns to the gas. Otherwise, where no form stays the surface is taken to be clean, though a few molecules may still break there, and where only another form does, whose layer wasn't calculated, the precursor has no rate. A layer is full by our own cut-off on what a further molecule gains, and a missing molecule's site is as it was before the inhibitor came. Further bonds, cross-links and reactions of a molecule's leftover ligands are left out, and only a few sorts of loss were searched. A form that has given off a by-product is assumed not to return, though on a hydroxylated oxide it might, by taking a neighbouring OH's proton.", "the_inhibitor's_fate": {"Cu(111)": {"note": "These leave out its decomposition, which has no calculated rate.", "r²SCAN+rVV10": ["stays but may not fill its layer", "stays only if its by-product can't return", "doesn't stay"], "rev-vdW-DF2": ["doesn't stay", "doesn't stay", "doesn't stay"], "optB88-vdW": ["doesn't stay", "doesn't stay", "doesn't stay"]}, "SiO₂": {"r²SCAN+rVV10": ["reacts too slowly to stay", "reacts too slowly to stay", "reacts too slowly to stay"], "rev-vdW-DF2": ["reacts too slowly to stay", "reacts too slowly to stay", "reacts too slowly to stay"], "optB88-vdW": ["reacts too slowly to stay", "reacts too slowly to stay", "reacts too slowly to stay"], "HSE06-D3(BJ)": ["reacts too slowly to stay", "reacts too slowly to stay", "reacts too slowly to stay"], "ωB97M-V": ["reacts too slowly to stay", "reacts too slowly to stay", "reacts too slowly to stay"]}}, "log10_of_the_precursor's_uptake_on_Cu(111)_over_that_on_SiO₂": {"without the inhibitor": {"r²SCAN+rVV10": ["-3.0 to 0.0", "-5.5 to 0.0", "-7.1 to 0.0"], "rev-vdW-DF2": ["-8.7 to 0.1", "-9.8 to 0.4", "-10.1 to 0.9"], "optB88-vdW": ["-8.1 to 0.0", "-9.6 to 0.0", "-10.5 to 0.0"], "spread": [5.7, 4.3, 3.4]}}, "at_250_C": {"the inhibitor": "By r²SCAN+rVV10, on Cu(111) the inhibitor stays only if its by-product can't return, and on SiO₂ it reacts too slowly to stay. On Cu(111) the layer's form lasts only if the H that it loses is carried off. On Cu(111) the full layer's free energy is about 1.7 eV a cell above that of the clean face, with its by-product at 0.1 Pa, so it may not fill. On Cu(111) no rate is given for the layer's loss by heat or H₂O. By rev-vdW-DF2 and optB88-vdW, on Cu(111) it doesn't stay.", "without the inhibitor": "By r²SCAN+rVV10, on Cu(111) the precursor is taken up by reacting (HfCl₄ → HfCl₃* + Cl*), at about 10^-1 s⁻¹, or at about 10^4 s⁻¹ if that product, which can fall back, is used up at once. On SiO₂ the precursor is taken up by reacting (O–H* + HfCl₄ → O–HfCl₃* + HCl), at about 10^4 s⁻¹. Its calculated uptake is left undecided between the two by all 3 methods."}}, "run_times": {"about": "Measured hours of all the calculations that this pair draws on, most of which other records share. A card is a GPU.", "programs": ["dft", "dft", "PET-MAD-S 1.6.0", "dft-python", "simple-dftd3 1.7"], "r²SCAN+rVV10": {"core_hours": 1172.74}, "rev-vdW-DF2": {"core_hours": 191.72}, "optB88-vdW": {"core_hours": 194.76}, "HSE06-D3(BJ)": {"core_hours": 40.11, "card_hours": 0.03}, "ωB97M-V": {"core_hours": 77.2, "card_hours": 0.07}, "searches, and other runs": {"core_hours": 536.18, "card_hours": 0.25}}}